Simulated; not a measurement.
{"formula": "Li4Mn3FeO8", "space_group": "R-3m", "property": "effective masses", "method": {"name": "r²SCAN+U without spin–orbit coupling or phonons, as the bare bands' conductivity masses, averaged over each edge's carriers at 300 K", "program": "The DFT code and BoltzTraP2 26.3.1"}, "notes": ["A carrier's mass is the harmonic mean over directions.", "The distance to the next band is the least at one k-point, among the states within 0.1 eV of the edge.", "A density-of-states mass is that of one band with both spins which would hold as many carriers.", "The moments are held in their order, which a real crystal may have lost at 300 K. Another order, even of nearly the same energy, can halve or double a heavy mass.", "The calculated cell is nearly 4 copies of a smaller one. That folds the bands, so the next band can be the same one, brought from another wavevector.", "These masses can depend strongly on the U, and with the same U two codes differed by a quarter in one of our tests. Real carriers in such a crystal may hop as small polarons, which are left out.", "The remaining notes are on the crystal's structure and ground state.", "In our tests on oxides, the gap in r²SCAN with a U missed measured ones by 0.5 eV on average, and was about as often too wide as too narrow.", "r²SCAN+U can choose the wrong magnetic order, or give one to a crystal that really has none."], "caution": "Some of these results are doubtful; see the notes after them.", "structure": {"cell": {"a": 5.903, "c": 14.471}, "sites": [["Li", "3a", 0, 0, 0], ["Li", "9e", 0.5, 0, 0], ["Mn", "9d", 0.5, 0, 0.5], ["Fe", "3b", 0, 0, 0.5], ["O", "6c", 0, 0, 0.2561], ["O", "18h", 0.1609, 0.8391, 0.0953]], "relaxed_in": "r²SCAN+U (U = 1.7 eV on Mn and 2.5 eV on Fe)", "starting_structure": "a calculated one from the Materials Project"}, "values": {"electron_mass_mₑ": 3.4, "electron_masses_by_direction_mₑ": {"in the ab plane": 3.2, "along c": 3.9}, "electron_density_of_states_mass_mₑ": 6.8, "effective_density_of_conduction_states_at_300_K_per_cm3": 4.4e+20, "distance_to_the_next_conduction_band_of_its_spin_eV": 0.12, "distance_to_the_conduction_bottom_of_the_other_spin_eV": 1.49, "hole_mass_mₑ": 1.8, "hole_masses_by_direction_mₑ": {"in the ab plane": 2.8, "along c": 1.1}, "hole_density_of_states_mass_mₑ": 1.1, "effective_density_of_valence_states_at_300_K_per_cm3": 3.1e+19, "distance_to_the_next_valence_band_of_its_spin_eV": 0.08, "distance_to_the_valence_top_of_the_other_spin_eV": 1.74}, "ground_state": {"method": "r²SCAN+U", "program": "dft", "energy_above_hull_meV_per_atom": 69, "magnetic_order": "ferrimagnetic"}, "notes_on_the_results": {"notes": ["The gap of these bands, 0.53 eV, is well under HSE06's, 1.99, but HSE06 can overstate the gaps of such compounds, so either may be the nearer.", "The real crystal may be a metal, without these band edges."], "on_the_method": {"known_error": "We have no test on magnets or on bands as narrow as its electrons', whose masses depend strongly on the functional and the U, and whose real carriers often hop as small polarons."}}, "run_times": {"this_property": ["r²SCAN+U single point with band energies, 5 runs (16 atoms, 400 k-points, spin-polarised): from 10 s (bands at 44 k-points) to 95 s (bands at 320 k-points) on 16 vCPUs, summing to 3.6 min.", "BoltzTraP2, band interpolation and Boltzmann transport (16 atoms, 8 bands, 540 irreducible k-points): 8 s on 4 vCPUs (Intel Xeon).", "Together these used 58 vCPU-minutes."]}}